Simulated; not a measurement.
{"formula": "TlPd3O4", "space_group": "Fm-3m", "property": "Seebeck coefficient against doping and temperature", "of": {"carriers": "electrons"}, "method": {"name": "Boltzmann equation at a constant relaxation time, on r²SCAN's bands with spin–orbit coupling", "program": "The DFT code and BoltzTraP2 26.3.1", "known_error": "In our only tests with gaps over 1 eV in r²SCAN, on three oxides and TiCoSb, whose gaps reach 2.2 eV, it fell short of all 14 measured coefficients, typically by a third."}, "notes": ["Each mass is that of one parabolic band with as many electrons and the same conductivity or Seebeck coefficient. Those are of the electrons alone, and count the undoped crystal's own among them.", "While one sign of carrier conducts, the coefficient depends on how the relaxation time changes with energy, and not on its length. The second set of values has scattering in proportion to the density of states, which in doped crystals missed measurements by more, nearly always falling short, and sometimes had the wrong sign.", "Doping only moves the Fermi level in the static crystal's bands, which is crude at 10²¹ per cm³. Phonon drag and polarons are left out, and whether the crystal can be so doped or so heated isn't calculated.", "The remaining notes are on the crystal's structure and ground state.", "In our tests on compounds of Rh, Ir, Pd, Pt or Au with oxygen or a halogen, the gap in r²SCAN was typically 30 to 50% narrower than HSE06's, which may itself be too wide.", "With spin–orbit coupling a gap in r²SCAN is usually too narrow, so it needn't be nearer the real one than the gap without."], "caution": "Some of these results are doubtful; see the notes after them.", "values": {"net_doping_per_cm3": [1e+18, 1e+19, 1e+20, 1e+21], "seebeck_coefficient_microvolt_per_K": {"300 K": [-468, -276, -128, -111], "600 K": [-676, -480, -302, -191], "900 K": [-695, -594, -402, -235]}, "seebeck_coefficient_with_scattering_by_density_of_states_microvolt_per_K": {"300 K": [-392, -199, -33, 22], "600 K": [-533, -336, -150, -51], "900 K": [-597, -438, -247, -115]}, "conductivity_over_relaxation_time_1e18_per_ohm_m_s": {"300 K": [0.026, 0.25, 1.8, 7.3], "600 K": [0.012, 0.12, 1.1, 7.7], "900 K": [0.01, 0.091, 0.89, 8.0]}, "undoped_seebeck_coefficient_microvolt_per_K": {"600 K": null, "900 K": -55}, "undoped_seebeck_coefficient_with_scattering_by_density_of_states_microvolt_per_K": {"600 K": -588, "900 K": -329}, "undoped_conductivity_over_relaxation_time_1e18_per_ohm_m_s": {"600 K": 4.9e-05, "900 K": 0.0045}, "undoped_carriers_of_each_sign_per_cm3": {"600 K": 2000000000000000.0, "900 K": 2.6e+17}, "fermi_level_above_the_conduction_band_bottom_eV": {"300 K": [-0.08, -0.01, 0.07, 0.17], "600 K": [-0.25, -0.13, -0.01, 0.13], "900 K": [-0.46, -0.29, -0.11, 0.09]}, "conductivity_mass_in_electron_masses": {"300 K": [1.1, 1.1, 1.6, 3.9], "600 K": [2.4, 2.4, 2.6, 3.7], "900 K": [3.1, 3.1, 3.2, 3.5]}, "seebeck_mass_in_electron_masses": {"300 K": [0.82, 0.84, 1.1, 4.1], "600 K": [2.1, 2.1, 2.4, 4.4], "900 K": [3.4, 3.4, 3.5, 4.3]}, "highest_power_factor_over_relaxation_time_1e10_W_per_m_K2_s": {"300 K": 9.0, "600 K": 28, "900 K": 44}, "doping_at_that_power_factor_per_cm3": {"300 K": 1e+21, "600 K": 1e+21, "900 K": 1e+21}, "seebeck_coefficient_at_that_power_factor_microvolt_per_K": {"300 K": -111, "600 K": -191, "900 K": -235}, "gap_of_these_bands_eV": 1.2}, "structure": {"cell": {"a": 9.621}, "sites": [["Tl", "4a", 0, 0, 0], ["Tl", "4b", 0.5, 0.5, 0.5], ["Pd", "24d", 0, 0.25, 0.25], ["O", "32f", 0.1418, 0.1418, 0.1418]], "relaxed_in": "r²SCAN", "starting_structure": "a calculated one from the Materials Project"}, "ground_state": {"method": "r²SCAN", "program": "dft", "energy_above_hull_meV_per_atom": 0, "magnetic_order": "none"}, "notes_on_the_results": {"notes": ["The undoped crystal's own electrons and holes change the coefficient by 10 μV/K or more up to 10¹⁸ per cm³ at 900 K, and the second set's often at heavier doping and lower temperature too. Those values hang on the gap, and on giving electrons and holes the same relaxation time. r²SCAN usually makes a gap too narrow. HSE06 gives these bands a gap of 1.96 eV.", "The bands have a gap of 1.20 eV, against a gap of 1.41 eV without spin–orbit coupling.", "Within 0.3 eV of their bottom, the conduction bands have minima at Γ (one valley) and at L (4 valleys, 0.19 eV higher). Valleys with a barrier of under 15 meV between them count as one. Where two bands cross, the interpolation can make the crossing look like a valley.", "The sums count the calculated bands' states within 1.2 eV of the band edges, with BoltzTraP2's limit on the Fermi function's argument (fd._FD_XMAX) set to 60. For the second set, our script finds the mean squared velocity at each energy in bins of 0.005 meV, on up to eight randomly shifted k-meshes.", "BoltzTraP2 interpolated the bands from 30 k-points that symmetry leaves distinct, and misses further points near the edges by about 2 meV. As a check, the sums were repeated with those further points in the interpolation, with other random shifts. That changes the given tables of Seebeck coefficients and conductivities by 4% or less, with a coefficient's size taken as at least 86 μV/K and at most 500. Any that it changes by over 10%, or doesn't give, is null, as is an axis's coefficient wherever its conductivity is. So is any mass or power factor that rests on one, or itself changes by over 10%, or whose best doping isn't settled.", "The undoped values hang on the gap, and the coefficient above all on the assumption that electrons and holes have the same relaxation time. At 600 K they hold only for a perfect crystal, since a real one's defects can outnumber so few carriers. At 300 K so few carriers cross the gap that they aren't given.", "The highest power factor is sought among the dopings of 10¹⁷ to 10²¹ per cm³ that give the coefficient the carriers' own sign, and leave the Fermi level within 0.5 eV of the gap. At 300, 600 and 900 K it is still rising at one of those limits."]}, "run_times": {"this_property": ["r²SCAN+SOC single point with band energies, 2 runs (16 atoms, 4×4×4 k-mesh): 11 s (bands at 16 k-points) and 17 s (bands at 38 k-points) on 16 vCPUs (AMD EPYC).", "BoltzTraP2, band interpolation and Boltzmann transport, 2 runs (16 atoms, 19 bands): 38 s (54 irreducible k-points) and 40 s (30 irreducible k-points) on 4 vCPUs (AMD EPYC).", "BoltzTraP2, band interpolation and search for valleys (16 atoms, 19 bands, 30 irreducible k-points): 2 s on 4 vCPUs (AMD EPYC).", "Together these used 13 vCPU-minutes."]}}